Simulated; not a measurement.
{"material": "amorphous Ge₂₂Si₁₄Se₅₂Te₁₂", "nominal_atomic_percent": {"Ge": 22.0, "Se": 52.0, "Si": 14.0, "Te": 12.0}, "how_its_cells_were_made": "A learned potential (a NEP) cooled 6 melts of about 100 atoms (starting temperature 1200 K) at 0.7 K/ps, under 0.3 GPa, and another, PET-MAD, annealed them. VASP, in r²SCAN+rVV10 without spin, then relaxed each glass's atoms and volume at 0 K. The melts were cooled under a load, which was chosen to bring six trial glasses near their measured densities. So fast a quench leaves more disorder than a real glass has, and the composition may really crystallise or unmix.", "cell": "Number 6 of 6. One cell's values scatter about the glass's.", "atoms_in_the_cell": {"Ge": 22, "Se": 52, "Si": 14, "Te": 12}, "structure": {"method": "A learned potential's quench, last relaxed in r²SCAN+rVV10 by our DFT code.", "cubic_cell_side_angstrom": 14.533, "positions_angstrom": {"Ge": [[0.44, 8.41, 9.44], [4.89, 11.83, 9.3], [2.29, 10.72, 1.2], [7.07, 9.8, 11.42], [7.71, 3.14, 7.43], [11.96, 0.82, 0.73], [7.59, 14.33, 1.65], [2.87, 0.18, 10.55], [11.77, 5.45, 4.53], [0.35, 2.95, 0.44], [0.15, 5.95, 6.55], [6.14, 4.43, 14.31], [7.68, 13.82, 5.34], [6.98, 2.61, 3.94], [4.55, 12.24, 12.5], [10.98, 10.93, 6.37], [7.23, 6.81, 13.28], [6.65, 5.99, 9.22], [1.4, 4.41, 10.07], [3.33, 7.01, 8.86], [14.27, 10.14, 14.17], [7.26, 10.53, 7.15]], "Se": [[1.04, 7.2, 4.67], [8.79, 0.9, 3.63], [6.0, 12.62, 3.84], [7.18, 2.51, 9.79], [8.55, 11.11, 9.11], [5.49, 8.63, 13.36], [2.53, 3.31, 14.09], [7.98, 4.42, 1.43], [4.76, 5.64, 1.53], [2.08, 8.96, 7.86], [1.95, 10.55, 13.37], [1.22, 3.94, 2.72], [14.01, 13.45, 4.23], [2.61, 12.45, 9.77], [5.39, 4.15, 7.22], [7.99, 7.41, 10.99], [11.73, 0.71, 12.92], [13.37, 4.16, 5.7], [13.17, 12.24, 13.81], [2.72, 0.13, 4.93], [13.98, 1.03, 7.65], [8.92, 5.38, 8.09], [9.77, 4.15, 4.62], [13.53, 4.2, 13.5], [11.14, 13.32, 6.48], [7.5, 9.52, 1.95], [0.77, 1.09, 11.36], [5.06, 9.5, 9.96], [5.89, 1.11, 5.82], [9.45, 7.48, 14.15], [1.86, 10.92, 4.83], [12.71, 9.98, 5.01], [2.09, 5.01, 7.6], [5.81, 12.19, 0.1], [14.34, 0.79, 1.14], [10.82, 7.37, 5.54], [3.67, 1.2, 8.55], [9.9, 4.07, 12.77], [12.25, 2.98, 10.22], [14.37, 11.83, 7.73], [5.34, 11.96, 6.97], [9.41, 11.35, 13.56], [0.18, 9.94, 1.98], [11.1, 2.81, 1.59], [12.59, 6.12, 2.39], [10.91, 13.53, 1.82], [8.22, 1.14, 14.1], [4.04, 9.45, 2.15], [12.32, 13.67, 10.08], [1.34, 6.86, 0.94], [2.52, 13.04, 1.72], [11.12, 9.92, 1.71]], "Si": [[5.7, 10.02, 0.66], [4.85, 0.01, 4.12], [1.69, 12.99, 3.83], [0.28, 6.1, 2.82], [9.25, 3.0, 0.21], [9.24, 9.54, 0.45], [5.05, 2.93, 9.13], [13.55, 1.08, 9.9], [9.04, 5.96, 5.87], [14.29, 11.54, 5.46], [2.67, 4.98, 1.1], [12.91, 13.55, 7.9], [11.85, 2.92, 12.47], [11.23, 11.78, 0.37]], "Te": [[3.97, 0.31, 12.86], [4.0, 4.28, 10.94], [12.97, 8.47, 12.69], [6.9, 6.86, 4.98], [1.76, 6.97, 11.16], [13.1, 7.11, 8.24], [13.71, 10.26, 10.76], [10.58, 9.58, 8.55], [5.27, 1.41, 2.06], [8.78, 10.63, 5.0], [6.04, 8.12, 7.34], [6.56, 13.1, 10.71]]}}, "density": {"method": "The volume that VASP's r²SCAN+rVV10 gave after the learned potential's quench.", "known_error": "It was about 4% under the measured density in 32 chalcogenide glasses and films.", "g_per_cm3": 4.13}, "thermal_conductivity": {"method": "Calculated by the harmonic theory of Allen and Feldman, in r²SCAN+rVV10 without spin, by our plane-wave PAW DFT code. That relaxed the cell's atoms again at its volume, to 0.003 eV/Å, and found its force constants by perturbation theory, at 300 eV and Γ. They were interpolated to 4×4×4 wavevectors, with the long-ranged forces of the Born charges. A mode's diffusivity sums its couplings to the others by the heat flux, and we gave that sum's delta function a Gaussian's standard deviation of 0.43 meV, which is four spacings of the lower half of the modes. The modes have Bose–Einstein statistics, and the structure is frozen at every temperature. Anharmonicity, the long free paths of sound waves, any electrons' heat and a film's interfaces are left out.", "known_error": "It usually reads low, and it failed its check on changes. For about 35 chalcogenide glasses and films at room temperature, it gave a median of about 0.75 of the measured value, and 0.6 to 1.15 for eight in ten. Most bulk selenides read about 0.7, as did Ge₂Sb₂Te₅, the best-measured film, while one laboratory's films and two Te-rich glasses mostly read high. It followed the changes among bulk Ge–Ga–Se glasses, but among like tellurides it did worse than assuming none. Other temperatures are unchecked, and many such glasses soften or crystallise below 600 K.", "at_300_k_w_per_m_k": 0.143, "along_x_y_and_z_at_300_k_w_per_m_k": [0.183, 0.121, 0.126], "by_temperature_w_per_m_k": {"100 K": 0.128, "150 K": 0.136, "200 K": 0.14, "250 K": 0.142, "300 K": 0.143, "400 K": 0.145, "500 K": 0.145, "600 K": 0.146}}, "dielectric_response": {"method": "Perturbation theory in r²SCAN+rVV10 by our DFT code, on one shifted k-point, with the ions' part from the harmonic modes at Γ. One soft mode can dominate that part in a cell.", "known_error": "These weren't checked against measurements, and defect levels in a quenched cell's gap can inflate them. In 99 chalcogenide cells the electronic constant was a median 6% above that of a method in VASP, and the static one 9%.", "electronic_dielectric_constant": 7.15, "static_dielectric_constant": 11.2, "mean_born_charges_e": {"Ge": 2.2, "Se": -1.39, "Si": 2.45, "Te": -0.89}}, "run_times": ["r²SCAN+rVV10 relaxation, perturbation theory with a field and Allen–Feldman sums in our DFT code (100 atoms): 946 s on 16 vCPUs (AMD EPYC)."]}